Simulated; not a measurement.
{"formula": "Y2O2Te", "space_group": "I4/mmm", "property": "dielectric response", "method": {"name": "r²SCAN perturbation theory, at 0 K", "program": "dft", "known_error": "In our tests against measurements, in r²SCAN, electronic permittivities of main-group and closed-shell compounds were typically 4% too high (65 crystals), and static ones from 20 to 40 were 16% off (20, mostly measured at room temperature)."}, "notes": ["In our tests on crystals that have gaps under 1.5 eV and no Pb or Bi, the electronic permittivity was up to 40% off.", "The indices and the reflectance, at normal incidence, hold well below the gap and above the vibrations, and the polarisability is by Clausius and Mossotti's relation. A single permittivity is a mean over directions, and the single index and the reflectance follow from the mean electronic permittivity. The principal indices are listed lowest first, and the birefringence is their spread.", "Tensors have x along a and y in the plane of a and b, and a Born tensor is that of the atom at its site's listed position, with a row for each direction of the field.", "The listed frequencies are harmonic, at Γ and transverse, with each degenerate set given once. Stability away from Γ wasn't calculated.", "The values leave out spin–orbit coupling.", "The remaining notes are on the crystal's structure and ground state.", "The gap in r²SCAN is typically 20 to 30% too narrow, by our tests."], "caution": "Some of these results are doubtful; see the notes after them.", "structure": {"cell": {"a": 3.924, "c": 12.464}, "sites": [["Y", "4e", 0, 0, 0.3367], ["O", "4d", 0, 0.5, 0.25], ["Te", "2a", 0, 0, 0]], "relaxed_in": "r²SCAN", "starting_structure": "a calculated one from the Materials Project"}, "values": {"static_permittivity": 23.2, "electronic_permittivity": 6.3, "ionic_permittivity": 16.9, "refractive_index": 2.51, "principal_refractive_indices": [2.306, 2.607, 2.607], "birefringence": 0.3, "reflectance_below_the_gap": 0.185, "electronic_polarisability_Å3_per_formula_unit": 14.6, "static_permittivity_tensor": [[27.8, 0, 0], [0, 27.8, 0], [0, 0, 13.9]], "electronic_permittivity_tensor": [[6.8, 0, 0], [0, 6.8, 0], [0, 0, 5.32]], "born_charges_e": [{"site": "Y", "mean": 4.15, "tensor": [[4.34, 0, 0], [0, 4.34, 0], [0, 0, 3.77]]}, {"site": "O", "mean": -2.91, "tensor": [[-2.94, 0, 0], [0, -2.94, 0], [0, 0, -2.86]]}, {"site": "Te", "mean": -2.48, "tensor": [[-2.82, 0, 0], [0, -2.82, 0], [0, 0, -1.82]]}], "infrared_active_frequencies_cm-1": [66, 114, 370, 442], "permittivity_that_each_adds": [10.5, 1.78, 3.57, 1.08], "other_optical_frequencies_cm-1": [162, 249, 354, 516], "highest_polar_longitudinal_frequency_cm-1": 566}, "ground_state": {"method": "r²SCAN", "program": "dft", "energy_above_hull_meV_per_atom": 0, "magnetic_order": "none"}, "notes_on_the_results": {"notes": ["The k-mesh may be coarse for the vibrations. It wasn't refined further, since a small error in their forces would change the static permittivity by under 4%.", "Of the 16.9 that the ions add to the mean permittivity, 10.5 comes from the vibration at 66 cm⁻¹ (kinetic energy 62% Te and 34% Y), 3.57 from that at 370 cm⁻¹ (86% O and 13% Y) and 1.78 from that at 114 cm⁻¹ (61% Te and 38% Y). The polar vibrations' mean frequency, weighted by what each adds and taken over inverse squares, is 81 cm⁻¹.", "The lowest optical vibration's kinetic energy is 62% Te and 34% Y, and the highest one's 99% O.", "The structure's symmetry forbids piezoelectricity."]}, "run_times": {"this_property": ["r²SCAN DFPT Γ-point phonons, permittivity and Born charges with their ground state (5 atoms, 147 k-points, further k-points of its own for the field's response): 34 s on 4 vCPUs (AMD EPYC)."]}}